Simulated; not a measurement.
{"formula": "GaSnI2Br", "space_group": "Cmcm", "property": "relaxed structure and formation energy", "method": {"name": "r²SCAN+rVV10", "program": "our DFT code"}, "notes": ["A learned potential took the relaxation's first steps, and DFT finished it. No distortion of lower symmetry was looked for, except any that an order of spins or orbitals brings, so the crystal may be unstable against one.", "The values with spin–orbit coupling rest on a further run, with no atom moved. All the others leave it out. In our tests on six compounds, our DFT code and VASP differed by 0.01 eV per atom on average in the coupling's effect on the formation energy.", "The hull is built from a list of measured and predicted phases of these elements, in the same method. Most of those were relaxed by a learned potential and then loosely by DFT, which in a few left the potential's cell as it was.", "Our list of phases has no other structure of this formula, so none was compared.", "The gap of a halide in r²SCAN+rVV10 is typically 25 to 35% too narrow, by our tests.", "With spin–orbit coupling a gap in r²SCAN+rVV10 is usually too narrow, so it needn't be nearer the real one than the gap without."], "structure": {"cell": {"a": 4.464, "b": 14.513, "c": 10.821}, "sites": [["Ga", "4c", 0, 0.2692, 0.25], ["Sn", "4a", 0, 0, 0], ["I", "8f", 0, 0.3539, 0.5631], ["Br", "4c", 0, 0.9148, 0.25]], "relaxed_in": "r²SCAN+rVV10", "before_relaxation": {"source": "a calculated one from the Alexandria database", "space_group": "Cmcm", "cell": {"a": 4.535, "b": 14.864, "c": 10.983}, "sites": [["Ga", "4c", 0, 0.2729, 0.25], ["Sn", "4a", 0, 0, 0], ["I", "8f", 0, 0.3554, 0.5606], ["Br", "4c", 0, 0.9155, 0.25]]}}, "values": {"formation_energy_eV_per_atom": -0.499, "energy_above_hull_meV_per_atom": 73, "cohesive_energy_eV_per_atom": 2.68, "band_gap_eV": 1.91, "gap_is_direct": false, "least_direct_gap_eV": 2.04, "density_g_per_cm3": 4.95, "volume_Å3_per_atom": 35.05, "magnetic_order": "none", "formation_energy_with_spin_orbit_eV_per_atom": -0.485, "band_gap_with_spin_orbit_eV": 1.8, "least_direct_gap_with_spin_orbit_eV": 1.8, "dimensions_of_bonding": 3, "is_polar": false, "nearest_neighbours_Å": {"Sn–Br": 2.97, "Ga–Br": 3.07, "Sn–I": 3.15}, "neighbours": {"Ga": "2 Br at 3.07 Å (93° apart) and 6 I (4 at 3.50 and 2 at 3.60 Å)", "Sn": "2 Br at 2.97 Å and 4 I at 3.15 Å [SnBr₂I₄ octahedron, angles 85 to 95°]", "I": "2 Sn at 3.15 Å (90° apart) and 3 Ga (2 at 3.50 and 1 at 3.60 Å)", "Br": "2 Sn at 2.97 Å and 2 Ga at 3.07 Å"}, "lowest_mixture_of_other_formulas": [{"formula": "SnIBr", "space_group": "Pnma", "share_of_atoms": 0.48, "formation_energy_eV_per_atom": -0.689, "structure_is_from": "the Materials Project"}, {"formula": "Ga2SnI6", "space_group": "R3", "share_of_atoms": 0.36, "formation_energy_eV_per_atom": -0.531, "structure_is_from": "Alexandria"}, {"formula": "Ga", "share_of_atoms": 0.1}, {"formula": "GaBr2", "space_group": "C2/m", "share_of_atoms": 0.06, "formation_energy_eV_per_atom": -0.838, "structure_is_from": "Alexandria"}], "energy_above_that_mixture_meV_per_atom": 73}, "notes_on_the_results": {"notes": ["Through its 6 I and 2 Br, Ga shares faces with 2 Ga, edges with 4 Ga and 6 Sn, and corners with 4 Sn. Through its 4 I and 2 Br, Sn shares edges with 6 Ga and 2 Sn, and corners with 4 Ga and 2 Sn (Sn–Br–Sn 131°).", "The formation energy is relative to α-Ga, grey Sn, solid I₂ and solid Br₂.", "No moments survive from a start with parallel spins.", "The band gap is indirect, from a point near k = (0.22, 0, 0) to the zone-boundary point k = (0.5, 0.5, 0). The least direct gap lies at the zone-boundary point k = (0, 1, 0). Here k is in the reciprocal axes of the conventional cell."], "on_the_method": {"known_error": "On compounds with a large volume per atom in our tests, it missed measured formation enthalpies by 0.06 eV per atom and volumes by 1.7% on average. Its competing phases and elements may have used any of our builds. Put on one zero, their energies agreed within 0.13 meV per atom in nine of ten, but about one magnetic run in fifty ended in another state."}}, "run_times": {"relaxation_and_ground_state": ["The learned potential PET-MAD, first guess at the structure, which DFT may not use (10 atoms): 14 s on 4 vCPUs (AMD EPYC).", "Our DFT code, r²SCAN+rVV10 single point, 2 runs (10 atoms): 14 s (45 k-points, spin-polarised) and 16 s (24 k-points) on 4 vCPUs (Intel Xeon).", "Our DFT code, r²SCAN+rVV10 relaxation, 2 runs (10 atoms): 15 s (120 k-points, 2 steps) and 17 s (45 k-points, 7 steps) on 16 vCPUs (Intel Xeon).", "Our DFT code, r²SCAN+rVV10 single point with band energies, 2 runs (10 atoms, 45 k-points): 6 s (bands at 54 k-points) and 11 s (bands at 64 k-points) on 16 vCPUs.", "Our DFT code, r²SCAN+rVV10 single point with band energies (10 atoms, 45 k-points, bands at 8 k-points): 19 s on 4 vCPUs (Intel Xeon).", "Our DFT code, r²SCAN+rVV10+SOC single point with band energies, 2 runs (10 atoms, 24 k-points): 17 s (with a search for the band edges over many further k-points) and 19 s (bands at 11 k-points) on 16 vCPUs (Intel Xeon).", "Together these used 27 vCPU-minutes."]}}